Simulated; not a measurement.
{"formula": "TiCrSb", "space_group": "Pnma", "property": "magnetic moments under pressure", "method": {"name": "r²SCAN, from cells of slightly less and more volume with the shape and atoms relaxed, at 0 K", "program": "dft", "known_error": "In our tests of r²SCAN on three strongly magnetic metals, the net moment's fall with pressure was within 12% of the measured one in two of them, but three times too small in YFe₂, and in 29 crystals whose d ln m/d ln V was 1 or more, another meta-GGA found no magnetic order in half, and typically differed by a factor of two in the rest."}, "notes": ["r²SCAN can give V, Cr or Mn moments that are too large, or that the real metal lacks, and may then make it far too soft. In one test, on ten metals in which a third or more of the atoms were of those elements and had at least 1 μB, three bulk moduli were 24 to 43% below the measured ones, and the rest within 18%.", "The values leave out spin–orbit coupling.", "The remaining notes are on the crystal's structure and ground state.", "r²SCAN puts the magnetic metals Cr, Fe and Co too low in energy beside many of their compounds, so one that has been made can seem unstable, most of all where that element is among its competing phases.", "r²SCAN can give a metal moments that are too large, or that the real one lacks, and can choose the wrong order.", "r²SCAN's large moments on Cr made several metals' volumes over 5% too large in our tests."], "structure": {"cell": {"a": 6.694, "b": 4.008, "c": 8.18}, "sites": [["Ti", "4c", 0.0457, 0.25, 0.1861], ["Cr", "4c", 0.133, 0.25, 0.5591], ["Sb", "4c", 0.2404, 0.25, 0.8717]], "relaxed_in": "r²SCAN", "starting_structure": "a guess, made by putting other elements into a known structure and scaling its cell"}, "values": {"log_moment_slope_with_log_volume": 1.37, "hydrostatic_bulk_modulus_GPa": 92.8}, "ground_state": {"method": "r²SCAN", "program": "dft", "energy_above_hull_meV_per_atom": 115, "magnetic_order": "antiferromagnetic"}, "notes_on_the_results": {"notes": ["With 2% less and more volume (steps of 0.02 in ln V), and the shape and atoms relaxed, in the same magnetic order, the pressure changes by +1.95 and −1.76 GPa, which is a bulk modulus of 92.8 GPa. Each 1% of volume changes a by 0.39%, b by 0.27% and c by 0.34%.", "The integral of the spin density's size, which is 1.50 μB per atom, changes by −2.71% when squeezed and by +2.78% when stretched, so d ln m/d ln V is 1.37."]}, "run_times": {"this_property": ["r²SCAN relaxation in a fixed cell, 8 runs (12 atoms, 400 k-points, spin-polarised): from 63 s (2 steps) to 3.4 min (4 steps) on 16 vCPUs (Intel Xeon), summing to 17 min."]}}